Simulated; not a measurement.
{"formula": "SrGa2O4", "space_group": "P2_1", "property": "point defect", "of": {"defect": "Cl on O's site", "site": ["O", "2a", 0.3419, 0.4925, 0.3469]}, "method": {"name": "r²SCAN supercell at one k-point, searched from several starting structures in PBEsol, relaxed in VASP, given its energies by single points in our DFT code, corrected for its size, and set against HSE06's band edges", "program": "VASP 6.6.1 for the supercells' structures, with our DFT code for their energies, our DFT code for the band edges and the permittivity, and pydefect 0.10.1 for the correction", "known_error": "Twenty donors' levels were 0.15 eV from measured ones on average, but the seven deeper than 0.1 eV were 0.4 off and the worst 1.4; formation energies were 0.5 eV off for Schottky and Frenkel pairs, nearly all in halides, and a like calculation of neutral oxygen vacancies was 0.8 eV off. All those tests but the oxygen vacancies' had VASP's energies for the supercells, and not our DFT code's. The cells weren't relaxed again in our DFT code, which would usually change the energies only slightly."}, "notes": ["The remaining notes are on the crystal's structure and ground state.", "The gap in r²SCAN is typically 20 to 30% too narrow, by our tests."], "caution": "Some of these results are doubtful; see the notes after them.", "structure": {"cell": {"a": 5.316, "b": 8.984, "c": 8.496, "beta": 93.77}, "sites": [["Sr", "2a", 0.1964, 0, 0.0361], ["Sr", "2a", 0.2459, 0.008, 0.49], ["Ga", "2a", 0.1927, 0.6756, 0.3242], ["Ga", "2a", 0.2239, 0.6726, 0.7159], ["Ga", "2a", 0.2694, 0.3449, 0.2024], ["Ga", "2a", 0.2942, 0.333, 0.8094], ["O", "2a", 0.0627, 0.7931, 0.852], ["O", "2a", 0.0894, 0.4841, 0.7298], ["O", "2a", 0.0961, 0.7361, 0.5201], ["O", "2a", 0.1165, 0.1568, 0.7898], ["O", "2a", 0.3419, 0.4925, 0.3469], ["O", "2a", 0.3694, 0.4075, 0.0103], ["O", "2a", 0.3944, 0.8293, 0.2699], ["O", "2a", 0.4293, 0.1685, 0.2643]], "relaxed_in": "r²SCAN", "starting_structure": "a guess, made by putting other elements into another crystal's structure, and relaxing or resizing it with learned potentials"}, "values": {"host_band_gap_eV": 4.81, "stable_charges": [1, -1], "transition_levels": [{"charges": "+1/-1", "above_valence_band_eV": 4.07, "below_conduction_band_eV": 0.73}], "formation_energy_with_fermi_level_at_valence_band_top_eV": {"+1": -1.73, "-1": 6.41}, "formation_energy_with_fermi_level_in_mid_gap_eV": 0.67, "growth_for_these_energies": {"favours_the_defect": "most", "chemical_potentials_from_elements_at_0_K_eV": {"Cl": -2.62, "O": -3.39}, "in_equilibrium_with": ["solid SrCl₂ from the Materials Project", "solid GaO from our own calculations"]}}, "ground_state": {"method": "r²SCAN", "program": "our DFT code", "energy_above_hull_meV_per_atom": 7, "magnetic_order": "none"}, "notes_on_the_results": {"notes": ["Charges from +1 to −1 were calculated, in a supercell of 56 atoms whose images lie 9.7 Å apart. There, at one mean-value k-point, away from Γ, VASP relaxed 13 defect structures with PBEsol, and then, with r²SCAN, the best at each charge that the defect held. A relaxation stops, often at its first step in the second functional, once it is predicted to gain under 4 meV more in the first or 8 meV in the second, and that gain is counted. One that runs out of steps may have up to 50 meV left. The size correction (after Kumagai and Oba) uses a static permittivity of 7.8 to 11.1 by axis. Of three sites it is on the one that is lowest at a charge of +1, by 0.31 and 0.64 eV in PBEsol. Its other charges were started only there, and on another site its levels may differ. Of the eight sites that O has, only three were calculated.", "Aligned by the mean electrostatic potential, HSE06's valence-band top lies 0.77 eV below r²SCAN's, and its conduction-band bottom 0.34 eV above r²SCAN's, whose gap is 3.70 eV with the supercell's settings. Unless it is said below, a deep level stays put while those edges move, so its depth changes by that edge's shift.", "The formation energies and levels are from single points in our DFT code with r²SCAN, at the same k-point, on the structures that VASP relaxed: the perfect cell's and the defect's at charges of +1 and −1, and also as the trapped electron distorts it. The elements' energies are our DFT code's too, as the chemical potentials are. The structures, the spins, the orbitals that decide which states count and the relaxation that follows a capture are VASP's. So are r²SCAN's own gap and band edges above.", "The level (+1/−1) takes more than one electron at once (negative U), and there the charge 0 lies 0.19 eV higher with its electron self-trapped (and its self-interaction taken out).", "At a charge of +1, it has 2 Ga at 2.26 to 2.47 Å and 2 Sr at 2.86 to 3.26 Å, where O had 2 Ga at 1.83 Å and 1 Sr at 2.52 Å, and lies 0.4 Å off the site. At a charge of −1, it has 6 Ga at 2.57 to 3.40 Å, 3 Sr at 2.83 to 3.50 Å and 5 O at 2.83 to 3.04 Å, where O had 2 Ga at 1.83 Å, 2 Sr at 2.52 to 3.50 Å and 1 O at 3.04 Å, and lies 2.1 Å off the site, and one O atom has moved 1.0 Å away from the defect's site.", "The following capture's numbers are only for information, and aren't settled, since one of its two states is never stable. At a charge of 0 the defect can capture a hole from the valence-band top, which frees 4.26 eV. The atoms then move, by 9.3 amu^½ Å in mass-weighted distance, and give 2.07 eV to phonons, so the emission peaks at 2.19 eV. Of that relaxation, 0.44 eV is the correction for the cell's size, mostly for the ions' polarisation beyond it. The motion and its forces are only those within the cell. By the forces that set off that motion, the phonons' mean energy is 38 meV, and so the Huang–Rhys factor is 54. That makes the band 0.66 eV wide at half its height in the cold, and 0.84 eV at 300 K. The two states' parabolas cross 0.58 eV up, which is the classical barrier to capture without light. Any error in HSE06's gap passes into these energies. This capture is at the level (+1/0), 4.26 eV above the valence-band top and 0.55 eV below the conduction-band bottom. That isn't among the levels above, since the state at a charge of 0 misses being stable by 0.19 eV where it comes nearest. In that state the electron traps itself. 43% of its orbital is on one Ga, with 26% in all on two O and 11% on one Cl nearby. The Ga's 3 bonds to O, of 1.79 to 1.83 Å, lengthen by 0.09 Å, and its bond to Cl, of 2.47 Å, lengthens by 0.32 Å. The Ga moves 0.49 Å relative to those neighbours.", "With the Fermi level at the valence-band top, the formation energy is 2.53 eV at a charge of 0. By these runs that charge is never stable.", "Cl₂ and O₂ are taken as no richer than at 1000 K and 1 bar, and all else is at 0 K. With the Fermi level less than 1.73 eV above the valence-band top its energy is below zero, so it would form until it had pushed the Fermi level back. The supercell's shape and volume were held, and the strain around this Cl reaches its images, so the formation energies may be too high or too low.", "At a charge of −1 it has moved so far that it is really an interstitial beside a vacancy. Only the nearest neighbours are listed, so longer bonds may be left out. HSE06 often makes so wide a gap too narrow, by a few tenths of an eV or, in the widest, by over 2 eV, so levels may lie further from one edge or both than is given, and one just inside the true gap may be missed. The edges' error also passes into the formation energies of charged states, and of those with a shallow or localised carrier.", "The remaining notes are on the crystal's structure and ground state.", "The crystal lies 7 meV per atom above another structure of this formula, one from the Materials Project in space group P2_1/c."]}, "run_times": {"this_property": ["Our DFT code, r²SCAN single point (28 atoms, 24 k-points): 35 s on 4 vCPUs (Intel Xeon).", "Our DFT code, HSE06 single point (28 atoms, 16 k-points): 3.2 min on 16 vCPUs (Intel Xeon).", "Our DFT code, r²SCAN single point with band energies (28 atoms, 54 k-points, bands at 4 k-points): 11 s on 16 vCPUs (AMD EPYC).", "Our DFT code, r²SCAN DFPT Γ-point phonons, permittivity and Born charges with their ground state (28 atoms, 24 k-points, further k-points of its own for the field's response): 6.7 min on 16 vCPUs (Intel Xeon).", "pydefect, finite-size charge corrections, 17 runs: 2 to 4 s each on 4 vCPUs, summing to 36 s.", "Our DFT code, r²SCAN single point, 4 runs (56 atoms, 1 k-point): from 26 s to 54 s (both of those: charged cell) on 4 vCPUs (Intel Xeon), summing to 2.4 min.", "Our DFT code, r²SCAN single point with band energies (28 atoms, 54 k-points, bands at 12 k-points): 2.4 min on 4 vCPUs (Intel Xeon).", "Its runs, timed or not, include those on the perfect crystal, and any on an element, but not those behind its hull of competing phases."]}}